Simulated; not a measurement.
{"formula": "Nb15Ru", "space_group": "Pm-3m", "property": "electric field gradients and quadrupole couplings", "method": {"name": "r²SCAN", "program": "dft", "known_error": "In our tests on 74 crystals, 83 quadrupole couplings of various elements lay typically 10% from the measured ones, and within 25% four times in five, though small ones can be far off."}, "notes": ["Vzz at other sites: Ru 0 by symmetry."], "caution": "Some of these results are doubtful; see the notes after them.", "values": {"sites": null}, "structure": {"cell": {"a": 6.563}, "sites": [["Nb", "1a", 0, 0, 0], ["Nb", "3c", 0, 0.5, 0.5], ["Nb", "3d", 0.5, 0, 0], ["Nb", "8g", 0.2534, 0.2534, 0.2534], ["Ru", "1b", 0.5, 0.5, 0.5]], "relaxed_in": "r²SCAN", "starting_structure": "a guess, made by putting other elements into another crystal's structure, and relaxing or resizing it with learned potentials"}, "ground_state": {"method": "r²SCAN", "program": "dft", "energy_above_hull_meV_per_atom": 3, "magnetic_order": "none"}, "notes_on_the_results": {"notes": ["The gradients are for atoms at rest. Vzz is the tensor's principal value of largest size, in 10²¹ V/m², and η its asymmetry. C_Q is the size of eQVzz/h, for ⁹³Nb, which has spin 9/2 and Q = −320 mb (Stone, IAEA, INDC(NDS)-0833, 2021). A site's number counts its element's sites in the structure's order. None is given as a value, since a gradient at Nb didn't settle.", "Nb1 has no gradient.", "At Nb2, Vzz = +3.74 along ⟨100⟩ and η = 0, so ⁹³Nb has C_Q = 28.9 MHz and its highest NQR line at 4.82 MHz. A coarser mesh of k-points changes it by 7%.", "The gradient at Nb3 didn't settle, since its Vzz of about −0.33 changes by 0.30 on a coarser mesh of k-points.", "At Nb4, Vzz = −2.21 along ⟨111⟩ (along its bonds to Nb and Ru) and η = 0, so ⁹³Nb has C_Q = 17.1 MHz and its highest NQR line at 2.85 MHz. A coarser mesh of k-points changes it by 8%.", "By Löwdin's projections, Nb2's d orbitals hold 4.40 electrons, and dxy + dx²−y² − (dxz + dyz)/2 − dz² is 0.00, with z along the axis of Vzz; Nb4's d orbitals hold 4.32 electrons, and dxy + dx²−y² − (dxz + dyz)/2 − dz² is +0.11, with z along the axis of Vzz. These counts move charge from anions to cations, so they compare only between sites with like neighbours, and to about 0.03 electron. A positive imbalance makes Vzz more positive, but uneven p orbitals, which aren't counted, often outweigh it.", "At another element's site that isn't called unsure, a coarser mesh of k-points may change the gradient by up to a quarter, or by 0.04 × 10²¹ V/m² where it is small."]}, "run_times": {"this_property": ["r²SCAN single point with electric field gradients, 2 runs (16 atoms): 15 s (500 k-points) and 22 s (686 k-points) on 4 vCPUs (AMD EPYC).", "r²SCAN single point (16 atoms, 686 k-points): 36 s on 4 vCPUs (AMD EPYC).", "Together these used 4.9 vCPU-minutes."]}}